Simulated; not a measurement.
{"formula": "KHC4O4F2", "space_group": "Pbcm", "property": "spin–orbit splittings at the band edges", "method": {"name": "r²SCAN with spin–orbit coupling", "program": "dft", "known_error": "In our tests on 11 semiconductors with no atom heavier than tellurium, r²SCAN's split-off energies were typically 5% under the measured ones (in Carrier and Wei, arXiv:cond-mat/0403409), while its gaps are usually too narrow, and its spin splittings have had only one test against measurement (Sakano et al., arXiv:1205.3005)."}, "notes": ["The bands, and so the gap, were made self-consistent with spin–orbit coupling, with no atom moved.", "The crystal has an inversion, which with time reversal keeps every level twofold, so no band's spins are split.", "Coordinates of k are in the reciprocal axes of the conventional cell.", "The remaining notes are on the crystal's structure and ground state.", "The gap in r²SCAN+rVV10 is typically 20 to 30% too narrow, by our tests."], "structure": {"cell": {"a": 4.547, "b": 8.014, "c": 15.363}, "sites": [["K", "4c", 0.21, 0.25, 0], ["H", "4d", 0.4446, 0.185, 0.25], ["C", "8e", 0.1492, 0.5023, 0.2063], ["C", "8e", 0.3375, 0.5943, 0.1428], ["O", "8e", 0.2785, 0.5788, 0.065], ["O", "8e", 0.4508, 0.1842, 0.1722], ["F", "8e", 0.0504, 0.5949, 0.6673]], "relaxed_in": "r²SCAN+rVV10", "starting_structure": "a measured one from the Crystallography Open Database"}, "values": {"r²SCAN_gap_without_the_coupling_eV": 3.37, "r²SCAN_gap_with_the_coupling_eV": 3.37, "valence_top_at": "near k = (0.25, 0, 0)", "conduction_bottom_at": "Γ", "valence_spin_splitting_meV": 0, "valence_spin_splitting_coefficient_α_eV_Å": 0, "conduction_spin_splitting_meV": 0, "conduction_spin_splitting_coefficient_α_eV_Å": 0}, "ground_state": {"method": "r²SCAN+rVV10", "program": "dft", "energy_above_hull_meV_per_atom": 270, "magnetic_order": "none"}, "notes_on_the_results": {"notes": ["Without the coupling, neither edge is a threefold level that lies clear of the other bands, so no split-off energy is given."]}, "run_times": {"this_property": ["r²SCAN single point (48 atoms, 16 k-points): 17 s on 4 vCPUs (AMD EPYC).", "r²SCAN single point (48 atoms, 72 k-points): 15 s on 16 vCPUs (AMD EPYC).", "r²SCAN single point with band energies, 2 runs (48 atoms, 16 k-points): 11 s (bands at 19 k-points) and 24 s (bands at 87 k-points) on 16 vCPUs (AMD EPYC).", "r²SCAN+SOC single point with band energies (48 atoms, 16 k-points, with a search for the band edges over many further k-points): 26 s on 16 vCPUs (AMD EPYC).", "Together these used 21 vCPU-minutes."]}}